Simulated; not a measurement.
{"material": "amorphous SiO₂/largely crystalline HfO₂ with an oxide layer of C", "family": "dipole layers between amorphous silica and largely crystalline hafnia", "design": {"dopant": "C", "codopant": null, "share": 50}, "added_cations_1e14_per_cm2": {"C": 7.26}, "method": "Learned potentials made this structure. NEP89 quenched the two films, and PET-MAD relaxed them, and then, with every mass set to 25 u, melted the middle of the stack at 5000 K, held it at 3200 K for 4.5 ps, cooled it to 1400 K in 9 ps and then to 100 K, and relaxed it. r²SCAN at 500 eV (PAW, Γ point, dipole correction) then relaxed it for up to 12 steps, towards 0.12 eV/Å. Atoms tagged 0 stayed where the potentials put them, and those tagged 2 moved as one body. The undoped stacks' and crystalline oxides' values were calculated beforehand in the DFT code, with the same PAW files. A threshold shift is the vacuum step of a blank, which is the same stack with a layer of HfO₂, less this stack's. In trials with C alone, no chain of bonds joined the silica to the hafnia in 12 of 16 cells. The shift of such a cell is that of two separate faces with the oxide between them, and not of a bonded gate stack. About half of the carbon was free CO₂.", "check_against_measurements": "This method missed its check: for six elements, differences between mean shifts were 0.32 V off, where 0.25 was allowed and predicting no change gives 0.44. That supports a large change's direction, and not its size. The other quantities are unchecked. No measured shift was compared for C.", "limits": "There is no silicon channel, gate metal or fixed charge, and the layer was put at the interface by hand. The potentials have no explicit long-range electrostatics. PET-MAD's energies favour large dipoles more than r²SCAN's do, so it probably exaggerates differences between layers. The slab's free faces can set its gap. The melt's height is fixed by an assumed volume for each oxide, which the added thickness mostly repeats.", "note": "This is one small glass. Its step scatters from glass to glass by 0.6 to 1.2 V, depending on the layer, so only the mean of many is a prediction. A state's shares are as the DFT code divides it among the atoms, and another division would give other shares.", "zero_of_the_shifts": "The blank only adds HfO₂ to HfO₂, which should shift nothing, yet its vacuum step lies 0.26 ± 0.05 V from that of the stack with no layer, for an unknown cause. So the zero of these shifts is unsure by about that much, and those from the blank were mostly more negative than the measured ones.", "r2SCAN": {"vacuum_step_hafnia_less_silica_eV": -0.292, "slab_gap_eV": 3.826, "highest_filled_state_shares": {"Si": 0.0, "O": 0.95, "Hf": 0.05, "C": 0.0}, "lowest_empty_state_shares": {"Si": 0.0, "O": 0.42, "Hf": 0.55, "C": 0.03}, "threshold_shift_V": -1.08, "largest_force_left_eV_per_angstrom": 0.298, "dopants": {"C": {"effective_coordination_number": 2.23, "oxygen_bond_angstrom": 1.2, "share_of_its_oxygens_on_Si": 0.16, "share_of_its_oxygens_on_Hf": 0.26}}, "Si_O_Si_bridges": 46, "oxygens_on_one_Si": 4, "O_O_bonds": 0}, "structure_from_the_learned_potentials": {"cell_angstrom": [10.5, 10.5, 30.0], "elements": "Si Si Si O Si O Si O O O O Si Si Si Si O O Si O Si Si O O Si O Si O O Si O O Si O Si O Si Si O Si Si Si O O O O O O O O Si O O O O Si O O O O O O O O O O O O O O O O O O Hf Hf O O O O O O O O O Hf O O O O O O O O Hf O O O Hf O Hf O O Hf O Hf Hf Hf O O O Hf O O Hf Hf O O Hf O O Hf Hf O O O Hf Hf O O Hf Hf O Hf O O O O Hf Hf O O Hf O O O O O C O O O C O C O O O C O C O C C O O O O C", "tags": "101111000111011101011101101001101000010001110000010101001001000001010111211112112111222122212111221211221122222222112222112121111211212112121221111111111111111111111111", "positions_angstrom": [[2.796, 6.928, 11.398], [4.583, 10.281, 6.086], [5.51, 5.997, 11.028], [0.715, 0.252, 11.292], [9.653, 8.598, 12.049], [8.397, 3.7, 10.019], [7.96, 3.932, 8.471], [3.571, 0.845, 5.328], [2.392, 4.998, 7.59], [1.925, 3.065, 13.122], [5.786, 6.788, 9.645], [8.343, 6.091, 11.756], [2.43, 1.911, 5.845], [1.922, 1.786, 14.171], [4.476, 3.144, 10.359], [3.28, 0.738, 9.982], [4.439, 0.126, 7.689], [1.829, 4.031, 11.779], [9.932, 1.533, 7.344], [9.38, 3.528, 11.292], [9.615, 0.643, 11.182], [4.502, 2.3, 18.125], [4.771, 2.489, 8.866], [1.534, 9.781, 12.368], [5.395, 4.401, 10.68], [3.667, 1.329, 8.49], [2.935, 6.672, 9.787], [2.744, 3.464, 5.416], [8.448, 7.494, 6.642], [8.914, 7.311, 12.631], [2.264, 0.374, 13.362], [3.612, 7.319, 6.373], [2.964, 3.594, 10.696], [7.721, 10.218, 5.904], [0.664, 5.128, 5.724], [2.115, 6.365, 8.421], [6.062, 6.389, 8.111], [9.258, 2.043, 11.918], [2.249, 4.91, 5.965], [8.604, 1.15, 8.198], [9.87, 1.815, 5.74], [4.79, 1.822, 11.329], [10.252, 8.254, 10.537], [8.688, 6.33, 10.158], [9.361, 3.34, 5.403], [0.924, 1.578, 5.275], [7.606, 2.42, 8.013], [9.434, 7.773, 7.92], [8.337, 8.736, 5.602], [9.853, 7.181, 9.377], [4.711, 6.505, 7.251], [2.381, 8.471, 11.792], [7.852, 10.403, 7.517], [8.762, 9.933, 11.843], [9.651, 4.77, 6.146], [9.295, 4.494, 7.719], [0.608, 6.256, 8.996], [6.132, 10.405, 5.559], [3.072, 6.178, 5.316], [8.94, 4.697, 12.32], [4.128, 8.732, 5.786], [7.008, 7.414, 7.336], [8.808, 6.131, 5.812], [6.715, 4.896, 8.101], [2.352, 7.602, 7.382], [1.931, 5.662, 12.047], [8.712, 0.802, 5.161], [0.32, 8.982, 13.109], [2.51, 1.845, 7.472], [9.122, 0.804, 9.661], [6.77, 6.102, 12.0], [0.45, 3.753, 10.981], [8.64, 1.657, 24.766], [2.997, 6.789, 20.696], [8.44, 10.38, 20.703], [4.546, 5.43, 20.992], [4.506, 8.648, 21.158], [8.609, 3.408, 22.811], [1.651, 6.81, 19.021], [7.354, 1.597, 20.934], [0.955, 8.643, 24.839], [9.667, 6.843, 19.205], [7.235, 5.183, 20.996], [1.549, 3.51, 18.525], [4.764, 5.145, 23.296], [8.643, 8.65, 24.775], [8.607, 10.397, 22.819], [9.715, 5.135, 21.144], [5.884, 3.399, 22.999], [3.394, 1.65, 24.778], [8.612, 6.908, 22.81], [6.718, 6.69, 15.05], [0.639, 6.902, 23.01], [5.741, 1.492, 19.499], [2.006, 8.409, 15.205], [6.587, 3.389, 19.372], [3.395, 8.641, 24.766], [7.353, 6.899, 24.392], [4.482, 10.216, 19.117], [10.02, 5.154, 23.297], [1.025, 8.94, 17.231], [9.922, 1.603, 21.075], [7.348, 3.403, 24.392], [3.36, 6.879, 22.818], [8.33, 6.879, 20.738], [3.25, 10.394, 20.66], [10.02, 8.648, 23.309], [3.354, 10.402, 22.821], [3.355, 3.39, 22.812], [3.393, 5.136, 24.772], [10.02, 1.651, 23.304], [0.953, 1.652, 24.834], [0.95, 5.151, 24.83], [7.351, 10.401, 24.4], [5.832, 8.713, 19.603], [9.558, 3.432, 19.177], [0.632, 3.401, 23.013], [2.104, 10.397, 24.409], [6.204, 8.646, 24.823], [0.633, 10.398, 23.026], [8.25, 3.433, 20.745], [5.784, 5.229, 19.492], [6.199, 5.15, 24.821], [4.61, 10.096, 11.407], [8.64, 5.158, 24.762], [0.53, 5.123, 19.525], [2.703, 2.223, 17.526], [7.001, 10.357, 19.162], [4.555, 1.443, 21.099], [2.103, 6.893, 24.402], [0.39, 8.445, 19.419], [1.824, 5.239, 20.956], [4.763, 1.65, 23.302], [1.965, 8.771, 20.612], [6.201, 1.656, 24.825], [2.08, 1.004, 19.27], [7.271, 8.683, 21.036], [4.771, 8.645, 23.299], [0.174, 1.719, 19.177], [5.879, 10.4, 23.015], [9.892, 10.308, 19.15], [2.104, 3.397, 24.4], [5.885, 6.895, 23.001], [4.308, 7.215, 18.992], [4.316, 6.648, 11.885], [2.814, 2.003, 15.504], [8.089, 3.584, 15.701], [4.283, 0.636, 10.947], [5.114, 5.118, 14.477], [6.789, 9.568, 13.958], [7.618, 5.071, 17.413], [6.433, 9.716, 15.047], [0.579, 1.513, 17.025], [1.159, 5.23, 16.25], [4.593, 5.408, 17.744], [9.79, 8.598, 21.13], [0.363, 1.604, 14.758], [4.223, 6.65, 17.717], [6.062, 9.863, 16.142], [7.854, 4.319, 16.559], [9.266, 0.684, 16.016], [10.335, 1.221, 15.942], [5.903, 5.919, 14.753], [3.895, 7.324, 16.778], [2.138, 4.948, 15.716], [6.838, 6.96, 19.225], [0.173, 5.508, 16.806], [1.545, 8.651, 16.222]]}, "structure_after_r2SCAN": {"cell_angstrom": [10.5, 10.5, 30.0], "elements": "Si Si Si O Si O Si O O O O Si Si Si Si O O Si O Si Si O O Si O Si O O Si O O Si O Si O Si Si O Si Si Si O O O O O O O O Si O O O O Si O O O O O O O O O O O O O O O O O O Hf Hf O O O O O O O O O Hf O O O O O O O O Hf O O O Hf O Hf O O Hf O Hf Hf Hf O O O Hf O O Hf Hf O O Hf O O Hf Hf O O O Hf Hf O O Hf Hf O Hf O O O O Hf Hf O O Hf O O O O O C O O O C O C O O O C O C O C C O O O O C", "tags": "101111000111011101011101101001101000010001110000010101001001000001010111211112112111222122212111221211221122222222112222112121111211212112121221111111111111111111111111", "positions_angstrom": [[2.852, 6.948, 11.29], [4.583, 10.281, 6.086], [5.547, 6.028, 11.019], [0.689, 0.282, 11.151], [9.7, 8.649, 12.042], [8.347, 3.733, 10.029], [7.96, 3.932, 8.471], [3.571, 0.845, 5.328], [2.392, 4.998, 7.59], [2.035, 3.077, 12.792], [5.823, 6.82, 9.64], [8.383, 6.134, 11.766], [2.43, 1.911, 5.845], [2.139, 1.768, 13.762], [4.461, 3.214, 10.308], [3.307, 0.741, 9.986], [4.439, 0.126, 7.689], [1.834, 4.106, 11.55], [9.932, 1.533, 7.344], [9.386, 3.576, 11.256], [9.597, 0.683, 11.178], [4.883, 2.289, 17.52], [4.771, 2.489, 8.866], [1.614, 9.804, 12.119], [5.411, 4.437, 10.673], [3.667, 1.329, 8.49], [3.044, 6.624, 9.708], [2.744, 3.464, 5.416], [8.448, 7.494, 6.642], [8.989, 7.346, 12.634], [2.509, 0.382, 12.944], [3.612, 7.319, 6.373], [2.943, 3.734, 10.425], [7.721, 10.218, 5.904], [0.664, 5.128, 5.724], [2.115, 6.365, 8.421], [6.062, 6.389, 8.111], [9.298, 2.1, 11.893], [2.249, 4.91, 5.965], [8.604, 1.15, 8.198], [9.87, 1.815, 5.74], [4.695, 1.935, 11.354], [10.21, 8.333, 10.497], [8.714, 6.352, 10.166], [9.361, 3.34, 5.403], [0.924, 1.578, 5.275], [7.606, 2.42, 8.013], [9.434, 7.773, 7.92], [8.337, 8.736, 5.602], [9.855, 7.214, 9.379], [4.711, 6.505, 7.251], [2.438, 8.512, 11.513], [7.852, 10.403, 7.517], [8.796, 9.986, 11.93], [9.651, 4.77, 6.146], [9.295, 4.494, 7.719], [0.634, 6.306, 9.047], [6.132, 10.405, 5.559], [3.072, 6.178, 5.316], [8.986, 4.738, 12.312], [4.128, 8.732, 5.786], [7.008, 7.414, 7.336], [8.808, 6.131, 5.812], [6.715, 4.896, 8.101], [2.352, 7.602, 7.382], [1.925, 5.72, 11.905], [8.712, 0.802, 5.161], [0.469, 9.01, 12.983], [2.51, 1.845, 7.472], [9.041, 0.797, 9.678], [6.808, 6.14, 11.99], [0.418, 3.834, 10.823], [8.986, 1.587, 24.113], [3.338, 6.734, 20.056], [8.774, 10.302, 20.058], [4.884, 5.372, 20.332], [4.871, 8.58, 20.472], [8.956, 3.338, 22.159], [1.977, 6.756, 18.401], [7.695, 1.524, 20.306], [1.301, 8.573, 24.187], [9.99, 6.81, 18.562], [7.564, 5.098, 20.362], [1.915, 3.497, 17.931], [5.11, 5.075, 22.643], [8.989, 8.579, 24.123], [8.953, 10.326, 22.167], [10.042, 5.069, 20.49], [6.23, 3.329, 22.347], [3.74, 1.58, 24.125], [8.959, 6.837, 22.157], [6.377, 5.889, 14.801], [0.986, 6.832, 22.358], [6.114, 1.429, 18.873], [2.58, 8.589, 14.606], [6.982, 3.311, 18.714], [3.741, 8.57, 24.113], [7.7, 6.828, 23.739], [4.83, 10.175, 18.446], [10.366, 5.083, 22.644], [1.65, 8.977, 16.694], [10.246, 1.541, 20.461], [7.694, 3.333, 23.739], [3.707, 6.809, 22.165], [8.654, 6.804, 20.09], [3.63, 10.307, 20.025], [10.366, 8.578, 22.656], [3.7, 10.332, 22.168], [3.701, 3.32, 22.159], [3.739, 5.066, 24.119], [10.366, 1.581, 22.651], [1.299, 1.581, 24.181], [1.296, 5.081, 24.177], [7.697, 10.33, 23.747], [6.181, 8.641, 18.867], [9.91, 3.355, 18.536], [0.978, 3.331, 22.361], [2.451, 10.327, 23.756], [6.55, 8.576, 24.171], [0.979, 10.328, 22.373], [8.603, 3.362, 20.105], [6.129, 5.126, 18.859], [6.545, 5.08, 24.168], [4.879, 10.204, 11.26], [8.986, 5.087, 24.11], [0.875, 5.079, 18.897], [3.067, 2.182, 17.032], [7.366, 10.306, 18.499], [4.91, 1.372, 20.453], [2.449, 6.823, 23.75], [0.736, 8.393, 18.794], [2.164, 5.191, 20.33], [5.109, 1.58, 22.649], [2.31, 8.716, 19.982], [6.547, 1.586, 24.172], [2.441, 0.968, 18.7], [7.604, 8.609, 20.332], [5.117, 8.574, 22.646], [0.528, 1.653, 18.604], [6.225, 10.33, 22.362], [10.246, 10.249, 18.531], [2.45, 3.327, 23.748], [6.232, 6.825, 22.348], [4.593, 7.162, 18.289], [4.341, 6.675, 11.865], [3.098, 1.966, 15.022], [8.849, 3.498, 15.227], [4.365, 0.711, 10.909], [4.924, 4.372, 13.821], [6.819, 8.802, 14.177], [8.064, 5.011, 16.797], [6.578, 8.739, 15.3], [0.875, 1.441, 16.509], [1.382, 5.187, 15.611], [4.79, 5.244, 17.193], [10.129, 8.531, 20.492], [0.583, 1.492, 14.284], [4.379, 6.472, 17.114], [6.325, 8.678, 16.441], [8.454, 4.244, 16.019], [9.525, 0.577, 15.59], [10.589, 1.123, 15.48], [5.636, 5.138, 14.316], [3.881, 7.014, 16.152], [2.278, 4.871, 14.961], [7.154, 6.844, 18.58], [0.467, 5.503, 16.266], [2.153, 8.734, 15.661]]}, "run_times": ["melt and quench of 2 cells with the learned potential PET-MAD, 64 runs (168 atoms): 2,936 to 5,599 s each on 4 vCPUs (AMD EPYC).", "r²SCAN relaxation, 125 runs (168 atoms): 223 to 1,000 s each on 16 vCPUs (AMD EPYC, Intel Xeon).", "HSE06 single point, 3 runs (168 atoms): 396 to 629 s each on 16 vCPUs (AMD EPYC).", "r²SCAN relaxation (168 atoms): 431 s on 16 vCPUs (AMD EPYC)."]}